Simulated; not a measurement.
{"formula": "Sr2MgBiSb", "space_group": "Cmc2_1", "property": "infrared spectrum", "method": {"name": "r²SCAN+rVV10, from the harmonic vibrations at Γ and the Born charges, with the response to a field in r²SCAN", "program": "dft", "known_error": "In our tests of r²SCAN on 200 measured infrared and Raman lines of 41 crystals, half of the frequencies were within 1.6% and nine in ten within 7%, soft ones worst, but no intensity was compared with a measurement."}, "notes": ["By symmetry, the optical modes are 5A2, seen in Raman spectra alone; and 9A1 + 4B1 + 9B2, seen in both Raman and infrared spectra.", "Only a few kinds of bond are examined in naming a mode's motion, so it may also stretch others.", "The lines are at their harmonic, transverse frequencies. Stability away from Γ wasn't calculated. Intensities are areas, averaged over directions and for a mole of the formula as it's written. A relative one has the largest as 100, and is null where symmetry forbids the line. Brackets give the direction of the field that is absorbed. Only the main shares of the kinetic energy are given.", "The values leave out spin–orbit coupling.", "The remaining notes are on the crystal's structure and ground state.", "Without spin–orbit coupling, the gap in r²SCAN+rVV10 of a compound of Pb, Bi or Po can be far wider than the real one, as it is in PbTe and Bi₂Te₃.", "With spin–orbit coupling a gap in r²SCAN+rVV10 is usually too narrow, so it needn't be nearer the real one than the gap without."], "caution": "Some of these results are doubtful; see the notes after them.", "structure": {"cell": {"a": 4.822, "b": 18.128, "c": 7.845}, "sites": [["Sr", "4a", 0, 0.0262, 0], ["Sr", "4a", 0, 0.1993, 0.3149], ["Mg", "4a", 0, 0.4051, 0.1557], ["Bi", "4a", 0, 0.173, 0.7501], ["Sb", "4a", 0, 0.4371, 0.7875]], "relaxed_in": "r²SCAN+rVV10", "starting_structure": "a calculated one from the Open Quantum Materials Database"}, "values": {"infrared_active_lines": 22, "strongest_line_cm-1": 113, "its_intensity_km_per_mol": 230, "total_intensity_km_per_mol": 1049, "highest_polar_longitudinal_frequency_cm-1": 257, "lines": [{"frequency_cm-1": 50, "symmetry": "B2 (∥ b)", "relative_intensity": 0, "raman_active": true, "kinetic_energy": "Bi 80%, Sr 16%"}, {"frequency_cm-1": 55, "symmetry": "A1 (∥ c)", "relative_intensity": 0, "raman_active": true, "kinetic_energy": "Bi 63%, Sr 20%, Sb 15%"}, {"frequency_cm-1": 57, "symmetry": "A2", "relative_intensity": null, "raman_active": true, "kinetic_energy": "Bi 71%, Sr 23%"}, {"frequency_cm-1": 64, "symmetry": "A1 (∥ c)", "relative_intensity": 5, "raman_active": true, "kinetic_energy": "Bi 47%, Sr 29%, Sb 22%"}, {"frequency_cm-1": 71, "symmetry": "A1 (∥ c)", "relative_intensity": 11, "raman_active": true, "kinetic_energy": "Sr 80%, Sb 18%"}, {"frequency_cm-1": 74, "symmetry": "B1 (∥ a)", "relative_intensity": 0, "raman_active": true, "kinetic_energy": "Sr 40%, Sb 31%, Bi 29%"}, {"frequency_cm-1": 79, "symmetry": "B2 (∥ b)", "relative_intensity": 2, "raman_active": true, "kinetic_energy": "Sr 64%, Bi 28%"}, {"frequency_cm-1": 87, "symmetry": "A2", "relative_intensity": null, "raman_active": true, "kinetic_energy": "Sr 52%, Sb 26%, Bi 20%"}, {"frequency_cm-1": 95, "symmetry": "B1 (∥ a)", "relative_intensity": 14, "raman_active": true, "kinetic_energy": "Sr 70%, Bi 25%"}, {"frequency_cm-1": 96, "symmetry": "B2 (∥ b)", "relative_intensity": 0, "raman_active": true, "kinetic_energy": "Sb 44%, Bi 29%, Sr 26%"}, {"frequency_cm-1": 97, "symmetry": "A1 (∥ c)", "relative_intensity": 4, "raman_active": true, "kinetic_energy": "Sb 58%, Bi 23%, Sr 16%"}, {"frequency_cm-1": 107, "symmetry": "A1 (∥ c)", "relative_intensity": 22, "raman_active": true, "kinetic_energy": "Sr 76%, Bi 16%"}, {"frequency_cm-1": 108, "symmetry": "A2", "relative_intensity": null, "raman_active": true, "kinetic_energy": "Sr 95%"}, {"frequency_cm-1": 109, "symmetry": "B2 (∥ b)", "relative_intensity": 0, "raman_active": true, "kinetic_energy": "Sb 68%, Sr 17%"}, {"frequency_cm-1": 110, "symmetry": "A2", "relative_intensity": null, "raman_active": true, "kinetic_energy": "Sb 69%, Sr 30%"}, {"frequency_cm-1": 113, "symmetry": "B2 (∥ b)", "relative_intensity": 100, "raman_active": true, "kinetic_energy": "Sr 65%, Sb 22%"}, {"frequency_cm-1": 119, "symmetry": "A1 (∥ c)", "relative_intensity": 7, "raman_active": true, "kinetic_energy": "Sr 71%, Sb 17%"}, {"frequency_cm-1": 125, "symmetry": "A1 (∥ c)", "relative_intensity": 23, "raman_active": true, "kinetic_energy": "Sr 69%, Sb 27%"}, {"frequency_cm-1": 131, "symmetry": "B2 (∥ b)", "relative_intensity": 0, "raman_active": true, "kinetic_energy": "Sr 89%"}, {"frequency_cm-1": 135, "symmetry": "B1 (∥ a)", "relative_intensity": 95, "raman_active": true, "kinetic_energy": "Sr 55%, Sb 44%"}, {"frequency_cm-1": 138, "symmetry": "B2 (∥ b)", "relative_intensity": 2, "raman_active": true, "kinetic_energy": "Sr 62%, Sb 21%"}, {"frequency_cm-1": 164, "symmetry": "A1 (∥ c)", "relative_intensity": 50, "raman_active": true, "kinetic_energy": "Mg 82%, Sb 16%", "motion": "stretches Mg–Sb"}, {"frequency_cm-1": 195, "symmetry": "B2 (∥ b)", "relative_intensity": 3, "raman_active": true, "kinetic_energy": "Mg 69%, Sr 27%", "motion": "stretches Mg–Sb"}, {"frequency_cm-1": 233, "symmetry": "B2 (∥ b)", "relative_intensity": 32, "raman_active": true, "kinetic_energy": "Mg 95%", "motion": "stretches Mg–Sb and Mg–Bi"}, {"frequency_cm-1": 238, "symmetry": "A1 (∥ c)", "relative_intensity": 12, "raman_active": true, "kinetic_energy": "Mg 92%", "motion": "stretches Mg–Sb and Mg–Bi"}, {"frequency_cm-1": 244, "symmetry": "B1 (∥ a)", "relative_intensity": 73, "raman_active": true, "kinetic_energy": "Mg 93%", "motion": "stretches Mg–Bi"}, {"frequency_cm-1": 245, "symmetry": "A2", "relative_intensity": null, "raman_active": true, "kinetic_energy": "Mg 94%", "motion": "stretches Mg–Bi"}]}, "ground_state": {"method": "r²SCAN+rVV10", "program": "dft", "energy_above_hull_meV_per_atom": 0, "magnetic_order": "none"}, "notes_on_the_results": {"notes": ["The second strongest line, at 135 cm⁻¹, is 95% as strong as the strongest, so a small error could make them change places.", "The Born charges, as means over directions and each element's atoms, are 2.22 for Sr, 1.65 for Mg, −2.89 for Bi and −3.21 for Sb. A line's dipole needn't follow from the mean Born charges, since their principal values run from 1.50 to 3.10 for Sr."]}, "run_times": {"this_property": ["r²SCAN+rVV10 finite-difference Γ-point phonons with their ground state (10 atoms, 80 k-points): 2.1 min on 16 vCPUs (Intel Xeon).", "r²SCAN DFPT permittivity and Born charges with their ground state (10 atoms, 80 k-points, 270-point k-mesh for the density and further k-points of its own for the field's response): 85 s on 16 vCPUs (AMD EPYC).", "Together these used 56 vCPU-minutes."]}}